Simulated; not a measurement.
{"film": "amorphous Ga–Zn oxide (Ga:Zn = 5:1)", "defect": "one added H", "method": "Plane-wave PAW DFT in VASP 6.6.1, with the potentials In_d, Ga_d_GW, Zn, O and H, at 450 eV, in a periodic amorphous cell of about 72 metal atoms, made self-consistent at the one k-point (¼, ¼, ¼). Each run begins with a rough one in PBEsol, which in a charged cell gives a BRMIX warning, as it starts from neutral atoms. Every run is a single point at a structure that r²SCAN relaxed in our DFT code, in a cell that a learned potential had quenched. A defect's structure is a minimum from a search about one site. It needn't be the lowest there, nor its charge the stable one. The cell has one defect for about 100 O, and a uniform background cancels any charge. Its O are matched to the perfect film's by the least movement, which also names any vacant site, and a distance from the defect is from the nearest of that site and its H. r²SCAN and LAK are meta-GGAs, and HSE06 is a screened hybrid. A shift is a core electron's binding energy, as XPS sees it, less its element's mean in the perfect cell. An initial-state shift has no hole, and is that of the depth of r²SCAN's 1s level, for the metals too. A shift with the hole comes from the cost in total energy of taking an electron from one atom's O 1s, In 3d, Ga 2p or Zn 2p shell and out of the cell, while the valence electrons relax, without spin, and the atoms and the other core electrons are held. That cost less the 1s level's depth is set against its mean over eight O, or two atoms of that metal, drawn at random from the perfect cell, and the difference is added to the initial-state shift. A defect's cell is aligned with the perfect one on the levels of the half of the atoms that lie furthest from the defect. The atoms described are any hydroxyl's O, the nearest metal to any H on metal and, where electrons are trapped, the nearby metal or pair of metals whose spheres gain most s electrons in r²SCAN. Beside an H, those must also match the metals that hold the electrons in our DFT code. If that leaves no O or no metal, the most changed one is added, which is that within 4 Å whose 1s level the defect moves most, up or down. In, Ga and Zn count as bonded to O within 2.65, 2.35 and 2.5 Å, and to H within 2.45, 2.2 and 2.25, and H to O within 1.3.", "film's_making": "The film is modelled by 8 cubic, periodic and stoichiometric cells of 174 atoms, with no surface and no hydrogen of their own. A learned potential cooled each from a melt, at 10 K/ps from 1,900 to 700 K, at no pressure. r²SCAN relaxed the cells to zero pressure, though a cube keeps a shear stress of about 1 GPa, and aged them: it put a vacancy (neutral, and +2) or a proton at each O, or a hydride beside each metal atom, relaxed, undid that and relaxed again, and kept any form that was over 0.04 eV lower with no O–O or metal–metal bond. A wider search can still find lower ones. A sputtered or ALD film isn't made so, and its structure may differ.", "known_errors": "An initial-state shift can have the wrong sign beside a defect: in our first 450 or so defects, r²SCAN's hole added 0.4 to 1.0 eV at a hydroxyl, and took 0.3 to 1.0 eV from a metal with trapped electrons, 0.2 ± 0.1 from a hydride's metal and 0.1 ± 0.2 from an O beside a vacancy. Beside a charged defect that was alone, with no free carriers, the shifts would be roughly 0.2 eV higher for each positive charge and lower for each negative one, which can be 100% of them, and that isn't added. The few drawn atoms leave the zero of the shifts with a hole unsure by about 0.04 eV, or 8% of a shift of 0.5 eV. In five defects' cells, a cutoff of 600 eV or four k-points moved r²SCAN's shifts by at most 0.01 eV, or 2% of their mean size. Between gases, such shifts were within about 5% of those of PySCF with all electrons, though each metal had only two or three gases. No larger cell was tried, and no second code has repeated a film.", "lab_check": "Against hydroxyls' measured O 1s shifts in eight crystalline hydroxides and oxyhydroxides, r²SCAN's were 14% (0.16 eV) off on average, mostly too small, which passes our bar of 25%. LAK's and HSE06's were 12% off. In amorphous InGaZnO₄, ZnGa₂O₄ and ZnAl₂O₄, seven separations of O 1s from a metal's line, less the same in that metal's own oxide, were 92% (0.23 eV) off in r²SCAN, which misses that bar, though the sources themselves scatter by 0.1 to 0.3 eV. The shifts of metal–metal bonds in GaSe and InSe had the right sign and were 33% too small, but are too few for a test. No shift at a vacancy or a hydride was checked.", "series": "XPS shifts: added H atoms in amorphous Ga–Zn oxide (Ga:Zn = 5:1)", "cell": {"name": "cell 3, site 162", "atoms_with_no_defect": "Ga60 Zn12 O102", "side_Å": 12.83, "film's_density_g/cm³": 5.2}, "charge": "+1", "hydrogen_is": "a hydroxyl", "atoms_within_4_Å_of_the_defect_or_described_below,_by_their_numbers_in_this_cell,_xyz_in_Å": "H 174: 0.00 0.00 0.00; O 166: 0.56 0.82 -0.03; O 122: -1.00 -1.28 0.04; Ga 23: -1.20 -1.01 -1.80; Ga 22: 1.66 0.89 1.47; Ga 16: 0.26 2.11 -1.45; O 162: -0.79 0.85 -2.36; Zn 71: -1.47 -1.08 1.99; O 105: 2.94 -0.51 0.75; O 95: 1.06 -0.19 2.88; Zn 68: -1.61 2.23 1.49; O 113: -2.88 1.37 0.11; O 171: 0.10 2.28 2.35; O 96: 0.24 -1.42 -2.96; O 135: -1.79 0.62 2.80; Ga 35: -1.13 -3.25 0.05; O 104: 2.64 0.50 -2.19; O 75: -1.11 3.26 -0.63; Ga 5: 3.31 -0.79 -1.04; O 94: -1.10 -2.93 1.99; O 163: 1.67 3.20 -0.83; O 148: -3.03 -0.44 -2.17; O 159: -1.52 -2.93 -1.87; O 143: 2.73 2.36 1.58; Ga 36: -0.14 1.02 3.82; Zn 66: 1.50 -0.19 -3.67", "atoms": [{"line": "O 1s of atom 166", "is": "a hydroxyl's O", "neighbours_(and_how_many_O_each_metal_has)": "Ga at 1.87 Å (5 O), Ga at 1.94 Å (5 O); H at 0.994 Å", "from_the_defect_Å": 0.99, "in_the_perfect_film": "Ga at 1.83 Å (4 O), Ga at 1.95 Å (5 O), Zn at 2.07 Å (4 O)", "moved_from_there_Å": 0.31, "initial-state_shift_in_r²SCAN_eV": 0.52, "of_which_the_change_from_the_perfect_film_eV": 0.79, "shift_with_the_hole_eV": {"r²SCAN": 1.1, "LAK": 1.22, "HSE06": 1.11}}, {"line": "Zn 2p of atom 71", "is": "the most changed metal within 4 Å", "neighbours": "O at 1.88, 1.91, 2.01 and 2.31 Å; nearest metal Ga at 2.89 Å", "from_the_defect_Å": 2.7, "in_the_perfect_film": "O at 1.91, 1.98, 1.99 and 2.07 Å; nearest metal Ga at 2.93 Å", "moved_from_there_Å": 1.07, "initial-state_shift_in_r²SCAN_eV": 0.88, "of_which_the_change_from_the_perfect_film_eV": 0.98, "shift_with_the_hole_eV": {"r²SCAN": 0.66, "LAK": 0.65, "HSE06": 0.68}}], "other_atoms_within_4_Å": {"columns": "the atom (and its neighbours), its distance from the defect in Å, its initial-state shift in r²SCAN, and the change in that from the perfect film, in eV", "rows": ["O 122 (Ga2Zn) 1.62 -0.06 0.58", "Ga 23 (5 O) 2.38 -0.23 -0.08", "Ga 22 (5 O, was 4 O) 2.39 0.03 0.16", "Ga 16 (5 O) 2.57 0.05 0.06", "O 162 (Ga3) 2.62 -0.18 0.12", "O 105 (Ga3) 3.07 0.58 -0.20", "O 95 (Ga3) 3.08 0.28 0.00", "Zn 68 (5 O) 3.13 0.18 0.28", "O 113 (Ga2Zn, was Ga3Zn) 3.19 0.15 0.31", "O 171 (Ga2Zn2, was GaZn2) 3.28 -0.55 0.44", "O 96 (Ga2Zn) 3.29 -0.40 -0.13", "O 135 (Ga2Zn2) 3.38 0.59 0.48", "Ga 35 (5 O, was 4 O) 3.44 -0.16 -0.23", "O 104 (Ga2Zn) 3.47 0.40 -0.07", "O 75 (Ga3Zn) 3.50 0.93 0.19", "Ga 5 (4 O) 3.56 0.50 -0.02", "O 94 (Ga2Zn) 3.70 -0.15 -0.19", "O 163 (Ga3) 3.70 -0.33 0.02", "O 148 (Ga3) 3.75 -0.02 0.47", "O 159 (Ga3) 3.79 -0.36 -0.36", "O 143 (Ga2Zn) 3.94 -0.45 -0.08", "Ga 36 (5 O) 3.95 0.06 0.25", "Zn 66 (4 O) 3.97 -0.02 -0.09"]}, "initial-state_shifts_in_r²SCAN_of_the_cell's_101_O_other_than_a_hydroxyl's": {"mean_change_from_the_perfect_film_of_the_15_within_4_Å_eV": 0.11, "greatest_eV": {"here": 1.02, "at_the_same_sites_in_the_perfect_film": 0.97}, "number_over_+0.8_eV": {"here": 3, "at_the_same_sites_in_the_perfect_film": 2}}, "rough_addition_to_the_shifts_beside_the_defect_if_it_were_alone,_with_no_background_or_free_carriers,_as_a_point_charge_in_the_film's_calculated_static_permittivity_eV": 0.24, "mean_seconds_for_one_hole_on_16_vCPUs,_with_the_last_two_starting_from_r²SCAN's_orbitals": {"the start in PBEsol": 282, "r²SCAN": 364, "LAK": 304, "HSE06": 2726}, "run_times": ["r²SCAN ground state, with core levels and field gradients, in VASP, 2 runs (174 to 175 atoms): 626 to 633 s each on 16 vCPUs (Intel Xeon).", "single points with a core hole in r²SCAN, then LAK, then HSE06, in VASP, 2 runs (175 atoms): 3,486 to 3,871 s each on 16 vCPUs (AMD EPYC).", "LAK ground state, with core levels and field gradients, in VASP (175 atoms): 780 s on 16 vCPUs (AMD EPYC).", "HSE06 ground state, with core levels and field gradients, in VASP (175 atoms): 2,366 s on 16 vCPUs (AMD EPYC)."]}